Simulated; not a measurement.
{"formula": "Pa2NiBi4", "space_group": "P-4m2", "property": "electric field gradients and quadrupole couplings", "method": {"name": "r²SCAN+rVV10", "program": "our DFT code", "known_error": "In our tests on 74 crystals, none a known magnet or with a U, 83 quadrupole couplings lay typically 10% from the measured ones, but small ones can be far off, and in four salts with nearly degenerate d orbitals Fe's Mössbauer splittings were mostly 1.6 to 3 times too large."}, "notes": ["The gradients are for atoms at rest. Vzz is the tensor's principal value of largest size. A coupling is the size of eQVzz/h, for the isotope's tabulated quadrupole moment Q (Stone, IAEA, INDC(NDS)-0833, 2021, and for Bi arXiv:2503.19488). A site's number counts its element's sites in the structure's order. The gradients are calculated with harder PAW data than usual, which can change the gradients at elements other than Bi by about a tenth.", "Spin–orbit coupling is left out, which can move the gradients at and beside Pa and Bi. In our tests it moved some heavy elements' by next to nothing, and Bi's in Bi₂Se₃ by over half.", "The gradient at Ni is less sure than the known error says. In our repeats of gradients over 0.3 × 10²¹ V/m² that passed our other checks, our DFT code's and VASP's sizes differed by over a quarter at 17 of 48 sites of Ni and 12 of 44 of Ir, against 4% of all others.", "The gradients are those of the magnetic state, whose order, uneven filling of the orbitals or slight distortion can give a site a gradient or an asymmetry that the structure's symmetry forbids. Where it makes a site's atoms differ, the largest is given. An NQR line leaves out the hyperfine field of that order, which would split it.", "The remaining notes are on the crystal's structure and ground state.", "Few compounds of Pa have been made, so a missing competing phase is likelier than usual.", "A partly filled 5f shell has several states in r²SCAN, and a calculation can end in one that is up to 0.1 eV per atom above the lowest, with another gap and another ranking of the magnetic orders. In our tests, r²SCAN's volumes for metals with moments on uranium, plutonium or americium ran from 6% too small to 15% too large.", "The ground state's moments on protactinium are the spins alone, without the orbital moments that spin–orbit coupling brings. The real moments on protactinium, and their order, may be quite different, and in many such metals they vanish.", "DFT can miss strong correlation in the 5f bands of protactinium, so the real states at the Fermi level may be quite different.", "r²SCAN+rVV10 can give a metal moments that are too large, or that the real one lacks, and can choose the wrong order."], "caution": "Some of these results are doubtful; see the notes after them.", "values": {"sites": {"Pa": {"Vzz_1e21_V_per_m2": null}, "Ni": {"Vzz_1e21_V_per_m2": 1.46, "asymmetry": 0.0, "isotope": "61Ni", "quadrupole_coupling_size_MHz": 5.72, "highest_NQR_line_MHz": 2.86}, "Bi1": {"Vzz_1e21_V_per_m2": -59.5, "asymmetry": 0.0, "Vzz_axis": "along c", "isotope": "209Bi", "quadrupole_coupling_size_MHz": 607, "highest_NQR_line_MHz": 101}, "Bi2": {"Vzz_1e21_V_per_m2": -58.5, "asymmetry": 0.0, "Vzz_axis": "along c", "isotope": "209Bi", "quadrupole_coupling_size_MHz": 597, "highest_NQR_line_MHz": 99.4}, "Bi3": {"Vzz_1e21_V_per_m2": -21.6, "asymmetry": 0.73, "Vzz_axis": "at right angles to c", "isotope": "209Bi", "quadrupole_coupling_size_MHz": 220, "highest_NQR_line_MHz": 35.0}}}, "structure": {"cell": {"a": 4.504, "c": 9.082}, "sites": [["Pa", "2g", 0, 0.5, 0.2213], ["Ni", "1a", 0, 0, 0], ["Bi", "1c", 0.5, 0.5, 0.5], ["Bi", "1d", 0, 0, 0.5], ["Bi", "2g", 0, 0.5, 0.8502]], "relaxed_in": "r²SCAN+rVV10", "starting_structure": "a guess, made by putting other elements into another crystal's structure, and relaxing or resizing it with learned potentials"}, "ground_state": {"method": "r²SCAN+rVV10", "program": "our DFT code", "energy_above_hull_meV_per_atom": 0, "magnetic_order": "antiferromagnetic"}, "notes_on_the_results": {"notes": ["In 10²¹ V/m², Vzz comes out as +7.61 (asymmetry 0.05) at Pa. That isn't given as a value, since the f shell may be partly filled, and this calculation can't be relied on for which of its orbitals are filled.", "By Löwdin's projections, Bi1's p orbital along the axis of Vzz holds 1.22 electrons, and the two across it 0.99 each on average; Bi2's p orbital along the axis of Vzz holds 1.22 electrons, and the two across it 0.99 each on average; Bi3's p orbital along the axis of Vzz holds 1.19 electrons, and the two across it 1.14 each on average. These counts move charge from anions to cations, so they compare only between sites with like neighbours, and to about 0.03 electron. In our tests such counts followed large changes of a gradient, but not always those of about 10%.", "At Ni, a coarser mesh of k-points may change the gradient by up to a quarter, or by 0.04 × 10²¹ V/m² where it is small.", "The remaining notes are on the crystal's structure and ground state.", "Spin–orbit coupling takes the ground state's density of states at the Fermi level from 0.95 to 1.35 per eV per atom. So large a change may come from a sharp peak, and is then unreliable.", "Spin–orbit coupling takes the ground state's largest spin moment from 0.82 to 0.39 μB."]}, "run_times": {"this_property": ["Our DFT code, r²SCAN+rVV10 single point with electric field gradients, 2 runs (7 atoms, spin-polarised, 800 eV cutoff): 12 min (980 k-points) and 31 min (2,250 k-points) on 16 vCPUs (Intel Xeon).", "Our DFT code, r²SCAN+rVV10 single point (7 atoms, 512 k-points, spin-polarised): 2.0 min on 16 vCPUs (Intel Xeon).", "Together these used 12 vCPU-hours."]}}